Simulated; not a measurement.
{"formula": "SrLaCoO4", "space_group": "I4mm", "property": "band gap under pressure", "method": {"name": "r²SCAN+U (U = 2.3 eV on Co), from cells of slightly less and more volume with the shape and atoms relaxed, at 0 K", "program": "dft", "known_error": "In our tests of r²SCAN on nine mostly stiff crystals without moments, the gap's dE/d ln V was on average 1.0 eV from the measured one and its dE/dP 7 meV per GPa, though a soft crystal's error per GPa can be many times that."}, "notes": ["The remaining notes are on the crystal's structure and ground state.", "In a compound of low-spin Fe, Co or Ni without moments, the gap in r²SCAN+U can be too wide as well as too narrow."], "caution": "Some of these results are doubtful; see the notes after them.", "structure": {"cell": {"a": 3.801, "c": 12.308}, "sites": [["Sr", "2a", 0, 0, 0], ["La", "2a", 0, 0, 0.2797], ["Co", "2a", 0, 0, 0.6352], ["O", "2a", 0, 0, 0.4755], ["O", "2a", 0, 0, 0.7988], ["O", "4b", 0, 0.5, 0.1455]], "relaxed_in": "r²SCAN+U (U = 2.3 eV on Co)", "starting_structure": "a calculated one from the Materials Project"}, "values": {"gap_slope_with_pressure_meV_per_GPa": -2.3, "gap_slope_with_log_volume_eV": 0.37, "least_direct_gap_slope_with_log_volume_eV": -2.92, "hydrostatic_bulk_modulus_GPa": 162}, "ground_state": {"method": "r²SCAN+U", "program": "dft", "energy_above_hull_meV_per_atom": 6, "band_gap_eV": 1.45, "magnetic_order": "none"}, "notes_on_the_results": {"notes": ["With 2% less and more volume (steps of 0.02 in ln V), and the shape and atoms relaxed, the pressure changes by +3.39 and −3.09 GPa, which is a bulk modulus of 162 GPa. Each 1% of volume changes a by 0.33% and c by 0.34%.", "The r²SCAN+U gap changes by −9 meV when squeezed and by +6 meV when stretched, so dE/d ln V is 0.37 eV and dE/dP is −2.3 meV per GPa.", "The least direct gap changes by +57 meV when squeezed and by −60 meV when stretched, so its dE/d ln V is −2.92 eV and its dE/dP is 18.0 meV per GPa.", "A slope of under 1 eV in the volume is within the method's error, so even its sign is unsure.", "The remaining notes are on the crystal's structure and ground state.", "The crystal lies 6 meV per atom above another structure of this formula, one from our own calculations in space group C2/m."]}, "run_times": {"this_property": ["r²SCAN+U relaxation in a fixed cell, 5 runs (7 atoms, 400 k-points): from 10 s (1 step) to 27 s (4 steps) on 4 vCPUs (AMD EPYC), summing to 96 s.", "r²SCAN+U single point with band energies, 3 runs (7 atoms, 400 k-points, bands at 50 k-points): 11 to 12 s each on 4 vCPUs (AMD EPYC), summing to 35 s.", "Together these used 8.7 vCPU-minutes."]}}